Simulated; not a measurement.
{"formula": "RuSbTe", "space_group": "P2_1/c", "property": "point defect", "of": {"defect": "Se on Te's site"}, "method": {"name": "HSE06 supercell at one k-point, with the atoms held where r²SCAN left them after a search in PBEsol, and corrected for its size", "program": "VASP 6.6.1, with our DFT code for the band gap and the permittivities, and pydefect 0.10.1 for the correction", "known_error": "This sort of defect wasn't checked systematically, but donors' levels deeper than 0.1 eV were 0.3 eV from measured ones on average, and anion vacancies' 0.5 eV."}, "notes": ["Charges from +2 to −2 were calculated, in a supercell of 48 atoms whose images lie 9.8 Å apart. There, at one mean-value k-point, away from Γ, VASP relaxed 15 defect structures with PBEsol, and then, with r²SCAN, the best at each charge that the defect held. A relaxation stops, often at its first step in the second functional, once it is predicted to gain under 4 meV more in the first or 8 meV in the second, and that gain is counted. One that runs out of steps may have up to 50 meV left. The size correction (after Kumagai and Oba) uses a static permittivity of 30 to 31 by axis.", "An electron that might trap itself beside it wasn't sought. Only the nearest neighbours are listed, so longer bonds may be left out."], "caution": "Some of these results are doubtful; see the notes after them.", "structure": {"cell": {"a": 6.648, "b": 6.565, "c": 6.712, "beta": 113.97}, "sites": [["Ru", "4e", 0.2233, 0.0003, 0.2062], ["Sb", "4e", 0.3591, 0.1396, 0.618], ["Te", "4e", 0.1538, 0.635, 0.3201]], "relaxed_in": "r²SCAN", "starting_structure": "a calculated one from the Materials Project"}, "values": {"host_band_gap_eV": 1.07, "stable_charges": [0], "transition_levels": []}, "ground_state": {"method": "r²SCAN", "program": "our DFT code", "energy_above_hull_meV_per_atom": 18, "magnetic_order": "none"}, "notes_on_the_results": {"notes": ["VASP then ran HSE06 on two of the defect's structures and on the perfect cell, with the atoms held. Those are the states that were stable in r²SCAN or might become so, and the hybrid hasn't tested any other charge. The valence-band top is the perfect cell's highest level, moved by r²SCAN's step from its k-point to the true top, and the gap of 1.1 eV is HSE06's by our DFT code. These values leave out spin–orbit coupling, which hardly changes the ground state's gap.", "The defect is neutral at every Fermi level, with no level found in the gap. No positive state was found to be stable in the gap. No negative state was found to be stable in the gap (though the crossing (0/−2) lies only 0.04 eV inside the conduction band).", "Counting from the valence-band top, the study from r²SCAN's energies, in the same gap, has no level in the gap.", "At a charge of 0, it has 3 Ru at 2.49 to 2.56 Å and 1 Sb at 2.86 Å, where Te had 3 Ru at 2.60 Å and 1 Sb at 2.91 Å.", "At a charge of −2, HSE06 leaves a force of 0.8 eV/Å, net of any in the perfect cell, on an atom of a localised state that misses being stable by 0.09 eV, so that state might gain up to some tenths of an eV by relaxing.", "The remaining notes are on the crystal's structure and ground state.", "The crystal lies 18 meV per atom above another structure of this formula, one from our own calculations in space group P2_1/c too but with its atoms arranged differently.", "Without spin–orbit coupling, a narrow gap in r²SCAN of a compound of Sb, Te, Hg or Tl can be too wide as well as too narrow."]}, "run_times": {"this_property": ["Our DFT code, r²SCAN single point (12 atoms, 32 k-points): 10 s on 4 vCPUs (AMD EPYC).", "Our DFT code, HSE06 single point with band energies (12 atoms, 64 k-points, bands at 4 k-points): 3.8 min on 16 vCPUs (AMD EPYC).", "Our DFT code, HSE06 single point (12 atoms, 64 k-points): 2.6 min on 16 vCPUs (AMD EPYC).", "Our DFT code, r²SCAN single point with band energies (12 atoms, 72 k-points, bands at 4 k-points): 14 s on 4 vCPUs (AMD EPYC).", "Our DFT code, r²SCAN DFPT Γ-point phonons, permittivity and Born charges with their ground state (12 atoms, 96 k-points, further k-points of its own for the field's response): 2.8 min on 16 vCPUs (AMD EPYC).", "pydefect, finite-size charge corrections, 14 runs: 2 s each on 4 vCPUs, summing to 28 s.", "Its runs, timed or not, include those on the perfect crystal, and the semilocal search for the defect's structures."]}}